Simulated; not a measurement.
{"formula": "CrTiO4(SO4)", "space_group": "P1", "property": "Bader charges", "method": {"name": "r²SCAN, with Bader's analysis of the density", "program": "our DFT code", "known_error": "In our tests on over 100 crystals, our DFT code's and VASP's mean charges of an element differed by 0.01 e in the median, and by about 0.3 e at most, in perchlorates, where our DFT code's match a calculation with all the electrons."}, "notes": ["Sites are numbered by element in the order of the structure's list, and are given only where an element's atoms differ by 0.05 e or more.", "A Bader charge is not an oxidation state: in a salt it's usually smaller, and in an alloy it also counts how the atoms share the space.", "Our own script averages the atoms' charges, and gives any maximum of the density on a bond between two like atoms of a non-metal or metalloid to those atoms.", "The remaining notes are on the crystal's structure and ground state.", "The gap in r²SCAN is typically 20 to 30% too narrow, by our tests."], "caution": "The crystal's structure or ground state is in some doubt; see the notes after the results.", "structure": {"cell": {"a": 8.6, "b": 8.631, "c": 8.843, "alpha": 116.55, "beta": 91.44, "gamma": 119.31}, "sites": [["Cr", "1a", 0, 0, 0], ["Cr", "1a", 0.0614, 0.5901, 0.4978], ["Cr", "1a", 0.7589, 0.0004, 0.478], ["Ti", "1a", 0.1661, 0.0854, 0.6657], ["Ti", "1a", 0.3738, 0.4878, 0.3043], ["Ti", "1a", 0.8637, 0.4965, 0.8261], ["S", "1a", 0.2373, 0.5316, 0.9768], ["S", "1a", 0.4891, 0.2998, 0.5007], ["S", "1a", 0.5379, 0.2879, -0.0092], ["O", "1a", 0.0024, 0.5693, 0.669], ["O", "1a", 0.0512, 0.9905, 0.8185], ["O", "1a", 0.0905, 0.579, 0.9769], ["O", "1a", 0.1627, 0.8374, 0.5483], ["O", "1a", 0.1946, 0.1839, 0.1741], ["O", "1a", 0.1596, 0.3351, 0.8001], ["O", "1a", 0.213, 0.5217, 0.4423], ["O", "1a", 0.2288, 0.4764, 0.1163], ["O", "1a", 0.3015, 0.1954, 0.5271], ["O", "1a", 0.4071, 0.2446, 0.8403], ["O", "1a", 0.4183, 0.6977, 0.0061], ["O", "1a", 0.5111, 0.154, 0.3601], ["O", "1a", 0.4998, 0.4633, 0.4716], ["O", "1a", 0.4916, 0.1042, -0.0129], ["O", "1a", 0.5389, 0.4474, 0.1574], ["O", "1a", 0.5481, 0.7795, 0.4173], ["O", "1a", 0.6358, 0.4229, 0.6757], ["O", "1a", 0.7286, 0.4015, 0.973], ["O", "1a", 0.7795, 0.0466, 0.3266], ["O", "1a", 0.7911, 0.2039, 0.6609], ["O", "1a", 0.8503, 0.0527, 0.0241], ["O", "1a", 0.8818, 0.4502, 0.3359], ["O", "1a", 0.914, 0.7632, 0.9726], ["O", "1a", 0.9273, 0.9637, 0.5144]], "relaxed_in": "r²SCAN", "starting_structure": "a calculated one from the Materials Project"}, "values": {"mean_charges_e": {"Cr": 2.23, "Ti": 2.43, "S": 4.1, "O": -1.09}, "charges_of_unlike_sites_e": {"O1": -0.94, "O2": -0.94, "O3": -1.32, "O4": -0.94, "O5": -0.93, "O6": -1.36, "O7": -0.94, "O8": -1.37, "O9": -1.34, "O10": -1.36, "O11": -1.33, "O12": -1.33, "O13": -1.33, "O14": -1.33, "O15": -1.35, "O16": -0.95, "O17": -1.35, "O18": -1.33, "O19": -0.58, "O20": -0.91, "O21": -0.57, "O22": -0.58, "O23": -0.94, "O24": -0.94}, "mean_basin_volumes_Å3": {"Cr": 7.4, "Ti": 6.9, "S": 3.5, "O": 16.4}}, "ground_state": {"method": "r²SCAN", "program": "our DFT code", "energy_above_hull_meV_per_atom": 26, "magnetic_order": "none"}, "notes_on_the_results": {"notes": ["The basins leave out 8% of the cell, where the density is under 0.001 electrons per bohr³.", "The remaining notes are on the crystal's structure and ground state.", "The crystal's relaxation moved far from the starting structure."]}, "run_times": {"this_property": ["Our DFT code, r²SCAN single point with Bader charges (33 atoms, 100 k-points): 73 s on 16 vCPUs (AMD EPYC)."]}}